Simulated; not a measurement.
{"material": "amorphous Ta₆₃La₂₁Hf₁₆ oxide", "family": "amorphous high-κ oxides", "design": {"base": "Ta", "second": "La", "second_percent": 21, "third": "Hf", "third_percent": 16, "fourth": null, "fourth_percent": 0, "nitrogen": 0}, "nominal_atomic_percent": {"Hf": 4.98, "La": 6.54, "O": 68.85, "Ta": 19.63}, "method": "The learned potential PET-MAD-S 1.6 cooled 6 melts of about 100 atoms (starting temperature 4100 to 4400 K) at 91 to 98 K/ps, with its pressure corrected to DFT's, to 45% of their starting temperature, and then to 300 K in a few ps. r²SCAN+rVV10 then relaxed each glass's atoms and volume at 0 K. Springs kept the hot anions from pairing. So fast a quench leaves more disorder than a real glass has, and the composition may really crystallise or unmix. VASP then calculated the cells in r²SCAN+rVV10 at one k-point, without spin. A cell counts as relaxed if no force is over 0.15 eV/Å. A learned potential proposes how the ions follow a strain or a field, and directions in which it slides are pinned. That can leave one cell's modulus a fifth too high. The moduli are Voigt's averages, an upper bound. Neighbours are counted within 1.32 times the cation's usual distance to its three nearest anions, and their means are over the cations. The mean bond length averages each kind of bond's median. The formation energy is from the elements' crystals and molecules, whose runs had their own cutoff and k-meshes, with no correction. The electrons' responses are plain r²SCAN's. The spectrum is of independent electrons on a finer mesh, with the empty bands raised by HSE06's shift. Tauc's line is fitted where α is 30,000 to 200,000 per cm, and no gap is given where it ends well below the cells' lowest transitions. The index is at 633 nm, from ε∞ in a finite field, with that spectrum's dispersion.", "check_against_measurements": {"summary": "Against measurements on dense films and bulk glasses of oxides and oxynitrides, this method's mean error, and its root-mean-square error in a change, were: density 1% low and 5% (45 cases); Young's modulus 18% low and 21% (29 cases); index 1% high and 3% (34 cases); dielectric constant κ 3% low and 37% (76 cases); Tauc gap 13% low and 23% (31 cases, and 1 with no value). Over amorphous materials of all sorts, they were 1% high and 2% for 50 bond lengths, and 1% high and 13% for 53 coordination numbers. No formation energy or thermal conductivity was compared.", "properties": {"density": {"bar": "met", "least_change_taken_as_resolved": "12%"}, "Young's modulus": {"bar": "missed, with an error in a change of 21% (23% among films), against a bar of 11% and 64% for predicting no change", "least_change_taken_as_resolved": "26%"}, "refractive index": {"bar": "missed, with an error in a change of 4.1% among films, against a bar of 3.5% and 19% for predicting no change", "least_change_taken_as_resolved": "7%"}, "dielectric constant κ": {"bar": "missed, with an error in a change of 37% (45% among films), against a bar of 15% and 90% for predicting no change", "least_change_taken_as_resolved": "57%"}, "Tauc gap": {"bar": "missed, with an error in a change of 23%, against a bar of 9% and 39% for predicting no change", "least_change_taken_as_resolved": "26%"}, "mean bond length": {"bar": "missed, with an error in a change of 2.7% among films, against a bar of 2% and 22% for predicting no change", "least_change_taken_as_resolved": "4%"}, "mean coordination number": {"bar": "missed, with an error in a change of 13% (15% among films), against a bar of 10% and 69% for predicting no change", "least_change_taken_as_resolved": "17%"}}}, "density_g_per_cm3": {"mean": 7.674, "standard_error": 0.076, "cells": 6}, "youngs_modulus_gpa": {"mean": 93.013, "standard_error": 1.606, "cells": 6}, "refractive_index": {"mean": 2.078, "standard_error": 0.016, "cells": 4}, "static_dielectric_constant": {"mean": 19.857, "standard_error": 1.458, "cells": 4}, "tauc_gap_ev": {"mean": 4.9, "standard_error": 0.076, "cells": 4}, "mean_coordination": {"mean": 6.226, "standard_error": 0.051, "cells": 6}, "mean_bond_length_angstrom": {"mean": 2.125, "standard_error": 0.003, "cells": 6}, "formation_energy_ev_per_atom": {"mean": -3.307, "standard_error": 0.006, "cells": 6}, "reuss_lower_bound_on_youngs_modulus_gpa": 84.725, "neighbours": {"Hf": {"O": {"number": 6.133, "median_distance_angstrom": 2.089}}, "La": {"O": {"number": 7.692, "median_distance_angstrom": 2.511}}, "O": {"Hf": {"number": 0.448, "median_distance_angstrom": 2.089}, "La": {"number": 0.73, "median_distance_angstrom": 2.511}, "Ta": {"number": 1.64, "median_distance_angstrom": 1.963}}, "Ta": {"O": {"number": 5.761, "median_distance_angstrom": 1.963}}}, "spectrum": {"note": "Near and below the gap it includes the defect states that so fast a quench leaves.", "photon_energy_ev": [3.9, 4.4, 4.9, 5.4, 5.9, 6.4, 6.9, 7.4, 7.9], "epsilon_2": [0.0, 0.0, 0.024, 0.508, 1.995, 4.003, 5.107, 5.392, 5.096]}, "notes_on_the_results": {"remarks": ["HSE06's highest filled and lowest empty levels at Γ, which may be a defect's, lie 4.71, 4.98, 4.89, 4.95 eV apart in the cells. It puts the six levels on each side of the gap 1.07 eV further apart, on average, than r²SCAN does.", "Tauc's line is fitted to the cells' mean r²SCAN spectrum of independent electrons, raised by that much, where α is 30,000 to 200,000 cm⁻¹. α first reaches 10,000 cm⁻¹ at 5.05 eV and 100,000 cm⁻¹ at 5.60 eV.", "The cells' own indices are 2.082, 2.034, 2.081, 2.113, and those cells' mean density is 7.685 g/cm³."]}, "run_times": ["melt and quench on the learned potential PET-MAD-S 1.6 (with VASP's single points, to correct its pressure), 6 runs (99 to 100 atoms): 5,698 to 8,723 s each on 4 vCPUs (AMD EPYC).", "r²SCAN+rVV10 relaxation in VASP, 6 runs (99 to 100 atoms): 891 to 5,608 s each on 16 vCPUs (AMD EPYC, Intel Xeon).", "r²SCAN response to a field in VASP, 4 runs (99 to 100 atoms): 1,608 to 4,561 s each on 16 vCPUs (AMD EPYC).", "r²SCAN+rVV10 force constants in VASP, 4 runs (99 to 100 atoms): 420 to 1,347 s each on 16 vCPUs (AMD EPYC, Intel Xeon).", "r²SCAN+rVV10 elastic constants in VASP, 6 runs (99 to 100 atoms): 827 to 1,986 s each on 16 vCPUs (AMD EPYC).", "HSE06 levels in VASP, 4 runs (99 to 100 atoms): 250 to 688 s each on 16 vCPUs (AMD EPYC).", "r²SCAN optical spectrum in VASP, 4 runs (99 to 100 atoms): 617 to 1,456 s each on 16 vCPUs (AMD EPYC, Intel Xeon)."]}